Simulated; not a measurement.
{"formula": "SrCaLaSbO6", "space_group": "Pc", "property": "infrared spectrum", "method": {"name": "r²SCAN, from the harmonic vibrations at Γ and the Born charges", "program": "dft", "known_error": "In our tests of r²SCAN on 200 measured infrared and Raman lines of 41 crystals, half of the frequencies were within 1.6% and nine in ten within 7%, soft ones worst, but no intensity was compared with a measurement."}, "notes": ["By symmetry, the optical modes are 28A′ + 29A″, seen in both Raman and infrared spectra.", "Only a few kinds of bond are examined in naming a mode's motion, so it may also stretch others.", "The lines are at their harmonic, transverse frequencies. Stability away from Γ wasn't calculated. Intensities are areas, averaged over directions and for a mole of the formula as it's written. A relative one has the largest as 100. Brackets give the direction of the field that is absorbed. Only the main shares of the kinetic energy are given.", "The values leave out spin–orbit coupling.", "The remaining notes are on the crystal's structure and ground state.", "The gap in r²SCAN is typically 20 to 30% too narrow, by our tests."], "caution": "Some of these results are doubtful; see the notes after them.", "structure": {"cell": {"a": 5.767, "b": 5.931, "c": 10.051, "beta": 124.88}, "sites": [["Sr", "2a", 0, 0.2077, 0], ["Ca", "2a", 0.2615, 0.2449, 0.7501], ["La", "2a", 0.5228, 0.3019, 0.4978], ["Sb", "2a", 0.7616, 0.2488, 0.2505], ["O", "2a", 0.0984, 0.2163, 0.4804], ["O", "2a", 0.4425, 0.291, 0.0194], ["O", "2a", 0.5315, 0.0674, 0.3018], ["O", "2a", 0.6254, 0.481, 0.8066], ["O", "2a", 0.878, 0.0326, 0.6934], ["O", "2a", 0.9918, 0.4433, 0.2071]], "relaxed_in": "r²SCAN", "starting_structure": "a calculated one from the Alexandria database"}, "values": {"infrared_active_lines": 57, "strongest_line_cm-1": 345, "its_intensity_km_per_mol": 922, "total_intensity_km_per_mol": 7416, "highest_polar_longitudinal_frequency_cm-1": 688, "lines": [{"frequency_cm-1": 85, "symmetry": "A″ (∥ b)", "relative_intensity": 0, "raman_active": true, "kinetic_energy": "La 37%, Sr 29%, Sb 17%"}, {"frequency_cm-1": 100, "symmetry": "A′ (⊥ b)", "relative_intensity": 0, "raman_active": true, "kinetic_energy": "La 74%"}, {"frequency_cm-1": 104, "symmetry": "A″ (∥ b)", "relative_intensity": 0, "raman_active": true, "kinetic_energy": "La 83%"}, {"frequency_cm-1": 107, "symmetry": "A′ (⊥ b)", "relative_intensity": 11, "raman_active": true, "kinetic_energy": "O 29%, La 27%, Sr 26%"}, {"frequency_cm-1": 114, "symmetry": "A″ (∥ b)", "relative_intensity": 3, "raman_active": true, "kinetic_energy": "Sr 80%"}, {"frequency_cm-1": 118, "symmetry": "A′ (⊥ b)", "relative_intensity": 5, "raman_active": true, "kinetic_energy": "Sr 60%, La 20%"}, {"frequency_cm-1": 125, "symmetry": "A′ (⊥ b)", "relative_intensity": 4, "raman_active": true, "kinetic_energy": "La 38%, O 26%, Sr 24%"}, {"frequency_cm-1": 128, "symmetry": "A′ (⊥ b)", "relative_intensity": 13, "raman_active": true, "kinetic_energy": "Sr 46%, O 24%"}, {"frequency_cm-1": 135, "symmetry": "A″ (∥ b)", "relative_intensity": 0, "raman_active": true, "kinetic_energy": "Sr 58%, La 19%, O 18%"}, {"frequency_cm-1": 143, "symmetry": "A″ (∥ b)", "relative_intensity": 0, "raman_active": true, "kinetic_energy": "La 28%, Sb 27%, O 26%"}, {"frequency_cm-1": 149, "symmetry": "A″ (∥ b)", "relative_intensity": 7, "raman_active": true, "kinetic_energy": "La 53%, Sr 30%"}, {"frequency_cm-1": 151, "symmetry": "A′ (⊥ b)", "relative_intensity": 21, "raman_active": true, "kinetic_energy": "Sb 36%, Sr 20%, O 16%"}, {"frequency_cm-1": 157, "symmetry": "A″ (∥ b)", "relative_intensity": 12, "raman_active": true, "kinetic_energy": "Sb 37%, O 35%, Sr 21%"}, {"frequency_cm-1": 159, "symmetry": "A′ (⊥ b)", "relative_intensity": 41, "raman_active": true, "kinetic_energy": "Sr 32%, O 27%, Sb 19%"}, {"frequency_cm-1": 166, "symmetry": "A″ (∥ b)", "relative_intensity": 16, "raman_active": true, "kinetic_energy": "O 35%, Sr 32%, Sb 20%"}, {"frequency_cm-1": 171, "symmetry": "A″ (∥ b)", "relative_intensity": 3, "raman_active": true, "kinetic_energy": "O 47%, Sb 30%"}, {"frequency_cm-1": 188, "symmetry": "A′ (⊥ b)", "relative_intensity": 0, "raman_active": true, "kinetic_energy": "O 57%, Sr 23%, La 19%", "motion": "turns SbO₆ groups"}, {"frequency_cm-1": 208, "symmetry": "A″ (∥ b)", "relative_intensity": 0, "raman_active": true, "kinetic_energy": "O 88%", "motion": "turns SbO₆ groups"}, {"frequency_cm-1": 215, "symmetry": "A′ (⊥ b)", "relative_intensity": 0, "raman_active": true, "kinetic_energy": "O 88%", "motion": "turns SbO₆ groups"}, {"frequency_cm-1": 232, "symmetry": "A″ (∥ b)", "relative_intensity": 12, "raman_active": true, "kinetic_energy": "Ca 62%, O 33%"}, {"frequency_cm-1": 241, "symmetry": "A″ (∥ b)", "relative_intensity": 1, "raman_active": true, "kinetic_energy": "O 79%", "motion": "bends SbO₆ groups"}, {"frequency_cm-1": 250, "symmetry": "A′ (⊥ b)", "relative_intensity": 9, "raman_active": true, "kinetic_energy": "Ca 61%, O 27%"}, {"frequency_cm-1": 261, "symmetry": "A′ (⊥ b)", "relative_intensity": 39, "raman_active": true, "kinetic_energy": "Ca 49%, O 45%"}, {"frequency_cm-1": 264, "symmetry": "A″ (∥ b)", "relative_intensity": 4, "raman_active": true, "kinetic_energy": "O 83%", "motion": "turns SbO₆ groups"}, {"frequency_cm-1": 268, "symmetry": "A′ (⊥ b)", "relative_intensity": 35, "raman_active": true, "kinetic_energy": "Ca 55%, O 36%"}, {"frequency_cm-1": 270, "symmetry": "A″ (∥ b)", "relative_intensity": 8, "raman_active": true, "kinetic_energy": "O 70%, Ca 24%", "motion": "bends SbO₆ groups"}, {"frequency_cm-1": 275, "symmetry": "A′ (⊥ b)", "relative_intensity": 1, "raman_active": true, "kinetic_energy": "O 93%", "motion": "turns SbO₆ groups"}, {"frequency_cm-1": 282, "symmetry": "A″ (∥ b)", "relative_intensity": 12, "raman_active": true, "kinetic_energy": "Ca 69%, O 22%"}, {"frequency_cm-1": 290, "symmetry": "A′ (⊥ b)", "relative_intensity": 2, "raman_active": true, "kinetic_energy": "O 50%, Ca 31%, Sb 17%"}, {"frequency_cm-1": 292, "symmetry": "A″ (∥ b)", "relative_intensity": 7, "raman_active": true, "kinetic_energy": "O 45%, Ca 40%"}, {"frequency_cm-1": 298, "symmetry": "A′ (⊥ b)", "relative_intensity": 2, "raman_active": true, "kinetic_energy": "O 70%, Sb 17%", "motion": "bends SbO₆ groups"}, {"frequency_cm-1": 322, "symmetry": "A″ (∥ b)", "relative_intensity": 0, "raman_active": true, "kinetic_energy": "O 72%, Ca 17%", "motion": "bends SbO₆ groups"}, {"frequency_cm-1": 341, "symmetry": "A′ (⊥ b)", "relative_intensity": 10, "raman_active": true, "kinetic_energy": "O 47%, Ca 30%, Sb 19%", "motion": "bends SbO₆ groups"}, {"frequency_cm-1": 345, "symmetry": "A″ (∥ b)", "relative_intensity": 100, "raman_active": true, "kinetic_energy": "O 65%, Sb 33%", "motion": "bends SbO₆ groups"}, {"frequency_cm-1": 351, "symmetry": "A′ (⊥ b)", "relative_intensity": 44, "raman_active": true, "kinetic_energy": "O 89%", "motion": "bends SbO₆ groups"}, {"frequency_cm-1": 361, "symmetry": "A′ (⊥ b)", "relative_intensity": 74, "raman_active": true, "kinetic_energy": "O 76%, Sb 20%", "motion": "bends SbO₆ groups"}, {"frequency_cm-1": 369, "symmetry": "A′ (⊥ b)", "relative_intensity": 91, "raman_active": true, "kinetic_energy": "O 76%, Sb 20%", "motion": "bends SbO₆ groups"}, {"frequency_cm-1": 374, "symmetry": "A″ (∥ b)", "relative_intensity": 0, "raman_active": true, "kinetic_energy": "O 94%", "motion": "bends SbO₆ groups"}, {"frequency_cm-1": 395, "symmetry": "A″ (∥ b)", "relative_intensity": 5, "raman_active": true, "kinetic_energy": "O 73%, Sb 18%", "motion": "bends SbO₆ groups"}, {"frequency_cm-1": 404, "symmetry": "A′ (⊥ b)", "relative_intensity": 1, "raman_active": true, "kinetic_energy": "O 96%", "motion": "bends SbO₆ groups"}, {"frequency_cm-1": 411, "symmetry": "A′ (⊥ b)", "relative_intensity": 0, "raman_active": true, "kinetic_energy": "O 97%", "motion": "bends SbO₆ groups"}, {"frequency_cm-1": 411, "symmetry": "A″ (∥ b)", "relative_intensity": 3, "raman_active": true, "kinetic_energy": "O 97%", "motion": "bends SbO₆ groups"}, {"frequency_cm-1": 424, "symmetry": "A′ (⊥ b)", "relative_intensity": 0, "raman_active": true, "kinetic_energy": "O 90%", "motion": "bends SbO₆ groups"}, {"frequency_cm-1": 450, "symmetry": "A″ (∥ b)", "relative_intensity": 0, "raman_active": true, "kinetic_energy": "O 93%", "motion": "bends SbO₆ groups"}, {"frequency_cm-1": 485, "symmetry": "A″ (∥ b)", "relative_intensity": 1, "raman_active": true, "kinetic_energy": "O 88%", "motion": "bends SbO₆ groups"}, {"frequency_cm-1": 521, "symmetry": "A′ (⊥ b)", "relative_intensity": 1, "raman_active": true, "kinetic_energy": "O 100%", "motion": "stretches Sb–O antisymmetrically"}, {"frequency_cm-1": 534, "symmetry": "A′ (⊥ b)", "relative_intensity": 1, "raman_active": true, "kinetic_energy": "O 100%", "motion": "stretches Sb–O antisymmetrically"}, {"frequency_cm-1": 537, "symmetry": "A″ (∥ b)", "relative_intensity": 0, "raman_active": true, "kinetic_energy": "O 100%", "motion": "stretches Sb–O antisymmetrically"}, {"frequency_cm-1": 577, "symmetry": "A′ (⊥ b)", "relative_intensity": 17, "raman_active": true, "kinetic_energy": "O 93%", "motion": "stretches Sb–O antisymmetrically"}, {"frequency_cm-1": 580, "symmetry": "A″ (∥ b)", "relative_intensity": 60, "raman_active": true, "kinetic_energy": "O 93%", "motion": "stretches Sb–O antisymmetrically"}, {"frequency_cm-1": 584, "symmetry": "A″ (∥ b)", "relative_intensity": 8, "raman_active": true, "kinetic_energy": "O 90%", "motion": "stretches Sb–O antisymmetrically"}, {"frequency_cm-1": 588, "symmetry": "A′ (⊥ b)", "relative_intensity": 55, "raman_active": true, "kinetic_energy": "O 93%", "motion": "stretches Sb–O antisymmetrically"}, {"frequency_cm-1": 605, "symmetry": "A″ (∥ b)", "relative_intensity": 7, "raman_active": true, "kinetic_energy": "O 92%", "motion": "stretches Sb–O antisymmetrically"}, {"frequency_cm-1": 606, "symmetry": "A′ (⊥ b)", "relative_intensity": 52, "raman_active": true, "kinetic_energy": "O 92%", "motion": "stretches Sb–O antisymmetrically"}, {"frequency_cm-1": 625, "symmetry": "A″ (∥ b)", "relative_intensity": 0, "raman_active": true, "kinetic_energy": "O 97%", "motion": "stretches Sb–O antisymmetrically"}, {"frequency_cm-1": 682, "symmetry": "A″ (∥ b)", "relative_intensity": 0, "raman_active": true, "kinetic_energy": "O 100%", "motion": "stretches Sb–O symmetrically"}, {"frequency_cm-1": 684, "symmetry": "A′ (⊥ b)", "relative_intensity": 0, "raman_active": true, "kinetic_energy": "O 100%", "motion": "stretches Sb–O symmetrically"}]}, "ground_state": {"method": "r²SCAN", "program": "dft", "energy_above_hull_meV_per_atom": 0, "magnetic_order": "none"}, "notes_on_the_results": {"notes": ["The second strongest line, at 369 cm⁻¹, is 91% as strong as the strongest, so a small error could make them change places.", "The Born charges, as means over directions and each element's atoms, are 2.47 for Sr, 2.56 for Ca, 4.10 for La, 4.51 for Sb and −2.27 for O. A line's dipole needn't follow from the mean Born charges, since their principal values run from −3.15 to −1.66 for O."]}, "run_times": {"this_property": ["r²SCAN DFPT Γ-point phonons, permittivity and Born charges with their ground state (20 atoms, 36 k-points, further k-points of its own for the field's response): 54 s on 16 vCPUs (AMD EPYC)."]}}